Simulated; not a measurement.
{"formula": "CaCoGa2", "space_group": "Cmcm", "property": "orbital make-up of the electronic states", "method": {"name": "r²SCAN, with Löwdin's projections of the states", "program": "our DFT code", "known_error": "In our tests on 61 crystals, our DFT code and VASP agreed within 0.05 eV on a centre and 1 point on a share nine times in ten, but another choice of orbitals often changes a share by 10 to 60% of itself, and typically moves a centre by 0.1 eV, or by 0.3 for an early metal's d and 0.7 for a metal's p."}, "notes": ["Our DFT code projects the states on free atoms' orbitals, made orthogonal by Löwdin's method, and our own script averages over energy, so counts and shares are approximate.", "A shell's centre is the mean energy of the middle 80% of its filled states, over all its element's atoms, and its marks are the means around their 10% and 90% points. Its count includes its share of the bonds, so a formally empty shell has one too.", "Energies are from the Fermi level, and states are counted down to −12 eV, or −17 for Ga 4s and Ga 4p. A shell may have gaps between its marks, so its centre is a mean and needn't be a level. Weight in a distant band can pull a mark far out, and the centre too.", "Densities of states are of both spins, and are converged to about 5%, except beside narrow peaks and in dips. Those at the Fermi level are averaged over about 0.1 eV, so beside a steep edge they take in its tail.", "The rest of the states lies in shells that aren't named, such as most elements' outer s, or in no orbital, as between the atoms. Most metals' empty p shells aren't projected on, so their neighbours' counts and shares take in part of that weight.", "The empty d shell of Ca is projected on for the shares, and not for the counts.", "The d shell of Ca is wide enough to take in part of the neighbours' states, so its weight at the Fermi level can be too high.", "The remaining notes are on the crystal's structure and ground state.", "r²SCAN puts the magnetic metals Cr, Fe and Co too low in energy beside many of their compounds, so one that has been made can seem unstable, most of all where that element is among its competing phases."], "caution": "The crystal's structure or ground state is in some doubt; see the notes after the results.", "structure": {"cell": {"a": 4.014, "b": 10.526, "c": 6.86}, "sites": [["Ca", "4c", 0, 0.0551, 0.25], ["Co", "4c", 0, 0.7828, 0.25], ["Ga", "8f", 0, 0.3313, 0.059]], "relaxed_in": "r²SCAN", "starting_structure": "a calculated one from the Alexandria database"}, "values": {"filled_shells": {"Co 3d": {"electrons_per_atom": 8.0, "centre_eV": -1.48, "lower_mark_eV": -2.9, "upper_mark_eV": -0.5}, "Ga 4s": {"electrons_per_atom": 1.2, "centre_eV": -6.46, "lower_mark_eV": -9.2, "upper_mark_eV": -2.3}, "Ga 4p": {"electrons_per_atom": 2.5, "centre_eV": -2.89, "lower_mark_eV": -7.1, "upper_mark_eV": -0.6}}, "states_at_the_fermi_level_per_eV_per_atom": 0.67, "mean_states_per_eV_per_atom_in_ranges_from_the_fermi_level": {"−1.5 to 0 eV": 1.02, "−0.3 to 0 eV": 0.63, "0 to 0.3 eV": 0.64, "0 to 1.5 eV": 0.44}, "shares_at_the_fermi_level_percent": {"Co 3d": 47, "Ga 4p": 30, "Ca 3d": 13, "Ga 4s": 3, "the rest": 6}, "states_at_the_fermi_level_per_eV_per_atom_of_its_element": {"Ca 3d": 0.35, "Co 3d": 1.26, "Ga 4s": 0.044, "Ga 4p": 0.4}}, "ground_state": {"method": "r²SCAN", "program": "our DFT code", "energy_above_hull_meV_per_atom": 125, "magnetic_order": "antiferromagnetic"}, "notes_on_the_results": {"notes": ["Within 1.5 eV of the Fermi level the density of states, per eV and atom and averaged over about 0.1 eV, is highest (1.45) at the lower end of that range. Within 1.5 eV of the Fermi level it is lowest (0.29) at the upper end of that range.", "The remaining notes are on the crystal's structure and ground state.", "DFT often gives a metal weak moments that the real one lacks, so this one's may not be real."]}, "run_times": {"this_property": ["Our DFT code, r²SCAN single point with density of states, 4 runs (8 atoms, 3,240-point k-mesh for the density of states, spin-polarised): from 1.8 min (500 k-points) to 4.0 min (1,568 k-points) on 16 vCPUs (AMD EPYC), summing to 11 min.", "Of these, the runs added for the analysis of the shells (methods run: r²SCAN) used 87 vCPU-minutes.", "Of these, the runs added for the analysis of the Fermi level (methods run: r²SCAN) used 93 vCPU-minutes.", "A calculation may also rest on runs that weren't added for it."]}}